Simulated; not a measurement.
{"formula": "C12H6F2N2O4Zn", "space_group": "Fdd2", "property": "effective masses", "method": {"name": "r²SCAN+rVV10 without spin–orbit coupling or phonons, as the bare bands' conductivity masses, averaged over each edge's carriers at 300 K", "program": "The DFT code and BoltzTraP2 26.3.1"}, "notes": ["The layers lie in the ac plane.", "A carrier's mass is the harmonic mean over directions.", "The distance to the next band is the least at one k-point, among the states within 0.1 eV of the edge.", "A density-of-states mass gives the effective density of states at 300 K, and can lie under the conductivity mass where a band isn't parabolic.", "Coordinates of k are in the reciprocal axes of the conventional cell.", "The remaining notes are on the crystal's structure and ground state.", "The gap in r²SCAN+rVV10 is typically 20 to 30% too narrow, by our tests."], "caution": "Some of these results are doubtful; see the notes after them.", "values": {"electron_mass_mₑ": 10, "electron_masses_by_direction_mₑ": {"along c": 5.5, "along a": 17, "along b": 18}, "electron_mass_within_layers_mₑ": 8.4, "electron_density_of_states_mass_mₑ": 11, "effective_density_of_conduction_states_at_300_K_per_cm3": 9.4e+20, "conduction_bottom_at": "near k = (0.46, 0, 0)", "distance_to_the_next_conduction_band_eV": 0.0, "hole_mass_mₑ": 14, "hole_masses_by_direction_mₑ": {"along c": 13, "along a": 13, "along b": 16}, "hole_mass_within_layers_mₑ": 13, "hole_density_of_states_mass_mₑ": 8.4, "effective_density_of_valence_states_at_300_K_per_cm3": 6.1e+20, "valence_top_at": "Γ", "distance_to_the_next_valence_band_eV": 0.0}, "structure": {"cell": {"a": 12.309, "b": 19.876, "c": 9.353}, "sites": [["Zn", "8a", 0, 0, 0.0008], ["C", "16b", 0, 0.1771, 0.5308], ["C", "16b", 0.0215, 0.1091, 0.5507], ["C", "16b", 0.0688, 0.2152, 0.4452], ["C", "16b", 0.0711, 0.3736, 0.6486], ["C", "16b", 0.0945, 0.2899, 0.1017], ["C", "16b", 0.1108, 0.0834, 0.4799], ["O", "16b", 0.1072, 0.0728, 0.9497], ["O", "16b", 0.1223, 0.2319, 0.0653], ["N", "16b", 0.0931, 0.4393, 0.6329], ["H", "16b", -0.0009, 0.3535, 0.5967], ["H", "16b", 0.0297, 0.4219, 0.1188], ["H", "16b", 0.0522, 0.268, 0.4263], ["F", "16b", 0.1162, 0.2676, 0.7408]], "relaxed_in": "r²SCAN+rVV10", "starting_structure": "a measured one from the Crystallography Open Database"}, "ground_state": {"method": "r²SCAN+rVV10", "program": "dft", "energy_above_hull_meV_per_atom": 281, "magnetic_order": "none"}, "notes_on_the_results": {"notes": ["The conduction band comes within 0.02 eV of its bottom at Γ too."], "on_the_method": {"known_error": "We have no test on bands as narrow as its electrons' and holes', whose masses depend strongly on the functional, and whose real carriers often hop as small polarons."}}, "run_times": {"this_property": ["r²SCAN+rVV10 single point with band energies, 6 runs (54 atoms, 16 k-points): from 10 s (bands at 1 k-point) to 2.1 min (bands at 320 k-points) on 16 vCPUs (AMD EPYC), summing to 6.5 min.", "BoltzTraP2, band interpolation and Boltzmann transport (54 atoms, 8 bands, 155 irreducible k-points): 4 s on 4 vCPUs (AMD EPYC).", "Together these used 1.7 vCPU-hours."]}}